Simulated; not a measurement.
{"formula": "Ca3Ni4Si4N3", "space_group": "I4/mmm", "property": "orbital make-up of the electronic states", "method": {"name": "r²SCAN, with Löwdin's projections of the states", "program": "our DFT code", "known_error": "In our tests on 61 crystals, our DFT code and VASP agreed within 0.05 eV on a centre and 1 point on a share nine times in ten, but another choice of orbitals often changes a share by 10 to 60% of itself, and typically moves a centre by 0.1 eV, or by 0.3 for an early metal's d and 0.7 for a metal's p."}, "notes": ["Our DFT code projects the states on free atoms' orbitals, made orthogonal by Löwdin's method, and our own script averages over energy, so counts and shares are approximate.", "A shell's centre is the mean energy of the middle 80% of its filled states, over all its element's atoms, and its marks are the means around their 10% and 90% points. Its count includes its share of the bonds, so a formally empty shell has one too.", "What a shell has below the lowest energy that is counted, as in the 2s bands of N, O and F, is left out, so its count can be short.", "Energies are from the Fermi level, and states are counted down to −12 eV. A shell may have gaps between its marks, so its centre is a mean and needn't be a level. Weight in a distant band can pull a mark far out, and the centre too.", "Densities of states are of both spins, and are converged to about 5%, except beside narrow peaks and in dips. Those at the Fermi level are averaged over about 0.1 eV, so beside a steep edge they take in its tail.", "The rest of the states lies in shells that aren't named, such as most elements' outer s, or in no orbital, as between the atoms. Most metals' empty p shells aren't projected on, so their neighbours' counts and shares take in part of that weight.", "The empty d shell of Ca is projected on for the shares, and not for the counts.", "The d shell of Ca is wide enough to take in part of the neighbours' states, so its weight at the Fermi level can be too high."], "values": {"filled_shells": {"Ni 3d": {"electrons_per_atom": 8.9, "centre_eV": -2.71, "lower_mark_eV": -4.3, "upper_mark_eV": -1.5}, "Si 3p": {"electrons_per_atom": 2.6, "centre_eV": -4.38, "lower_mark_eV": -7.4, "upper_mark_eV": -1.2}, "N 2p": {"electrons_per_atom": 4.6, "centre_eV": -3.91, "lower_mark_eV": -7.3, "upper_mark_eV": -1.9}}, "states_at_the_fermi_level_per_eV_per_atom": 0.26, "mean_states_per_eV_per_atom_in_ranges_from_the_fermi_level": {"−1.5 to 0 eV": 0.26, "−0.3 to 0 eV": 0.18, "0 to 0.3 eV": 0.27, "0 to 1.5 eV": 0.28}, "shares_at_the_fermi_level_percent": {"Ni 3d": 38, "Si 3p": 29, "Ca 3d": 13, "N 2p": 10, "the rest": 10}, "states_at_the_fermi_level_per_eV_per_atom_of_its_element": {"Ca 3d": 0.16, "Ni 3d": 0.34, "Si 3p": 0.26, "N 2p": 0.12}}, "structure": {"cell": {"a": 3.629, "c": 29.314}, "sites": [["Ca", "2a", 0, 0, 0], ["Ca", "4e", 0, 0, 0.2901], ["Ni", "8g", 0, 0.5, 0.1039], ["Si", "4e", 0, 0, 0.1513], ["Si", "4e", 0, 0, 0.4411], ["N", "2b", 0, 0, 0.5], ["N", "4e", 0, 0, 0.2088]], "relaxed_in": "r²SCAN", "starting_structure": "a calculated one, made by putting other elements into a structure from the Materials Project or the Crystallography Open Database and relaxing it with the learned potential PET-OMat"}, "ground_state": {"method": "r²SCAN", "program": "our DFT code", "energy_above_hull_meV_per_atom": 31, "magnetic_order": "none"}, "notes_on_the_results": {"notes": ["Within 1.5 eV of the Fermi level the density of states, per eV and atom and averaged over about 0.1 eV, is highest (0.53) at −0.95 eV. It stays above half of that from −1.13 to −0.53 eV. Within 1.5 eV of the Fermi level it is lowest (0.085) at −1.35 eV."]}, "run_times": {"this_property": ["Our DFT code, r²SCAN single point with density of states, 2 runs (14 atoms, 10×10×10 k-mesh, 18×18×18 k-mesh for the density of states): 47 to 49 s each on 16 vCPUs (AMD EPYC).", "Of these, the runs added for the analysis of the shells (methods run: r²SCAN) used 13 vCPU-minutes.", "Of these, the runs added for the analysis of the Fermi level (methods run: r²SCAN) used 13 vCPU-minutes.", "A calculation may also rest on runs that weren't added for it."]}}